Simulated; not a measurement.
{"formula": "Rb2KTlF6", "space_group": "P2_1/c", "property": "relaxed structure and formation energy", "method": {"name": "r²SCAN", "program": "our DFT code", "known_error": "On oxides and halides in our tests, it missed measured formation enthalpies by 0.07 eV per atom and volumes by 1% on average. Its competing phases and elements may have used any of our builds. Put on one zero, their energies agreed within 0.13 meV per atom in nine of ten, but about one magnetic run in fifty ended in another state."}, "notes": ["A learned potential took the relaxation's first steps, and DFT finished it. No distortion of lower symmetry was looked for, except any that an order of spins or orbitals brings, so the crystal may be unstable against one.", "The values with spin–orbit coupling rest on a further run, with no atom moved. All the others leave it out. In our tests on six compounds, our DFT code and VASP differed by 0.01 eV per atom on average in the coupling's effect on the formation energy.", "The hull is built from a list of measured and predicted phases of these elements, in the same method. Most of those were relaxed by a learned potential and then loosely by DFT, which in a few left the potential's cell as it was.", "Without spin–orbit coupling, which lowers free atoms of Tl, Pb, Bi and Po, the cohesive energy is too high.", "A label such as F1 counts that element's sites, in the structure's order.", "The formation energy is relative to bcc Rb, bcc K, hcp Tl and F₂ molecules.", "The gap of a halide in r²SCAN is typically 25 to 35% too narrow, by our tests."], "caution": "Some of these results are doubtful; see the notes after them.", "values": {"formation_energy_eV_per_atom": -2.663, "energy_above_hull_meV_per_atom": 0, "cohesive_energy_eV_per_atom": 3.63, "band_gap_eV": 4.52, "gap_is_direct": false, "least_direct_gap_eV": 4.66, "density_g_per_cm3": 4.49, "volume_Å3_per_atom": 19.55, "magnetic_order": "none", "formation_energy_with_spin_orbit_eV_per_atom": -2.65, "band_gap_with_spin_orbit_eV": 4.49, "least_direct_gap_with_spin_orbit_eV": 4.64, "dimensions_of_bonding": 3, "is_polar": false, "nearest_neighbours_Å": {"Tl–F": 2.17, "K–F": 2.57, "Rb–F": 2.81}, "neighbours": {"Rb": "8 F at 2.81 to 3.28 Å [1 more F at 3.74 Å]", "K": "6 F (4 at 2.57 and 2 at 2.60 Å) [KF₆ octahedron, angles 87 to 93°]", "Tl": "6 F (4 at 2.17 and 2 at 2.18 Å) [TlF₆ octahedron]", "F1": "1 Tl at 2.17 Å, 1 K at 2.57 Å and 3 Rb (1 at 2.83, 1 at 3.09 and 1 at 3.22 Å)", "F2": "1 Tl at 2.18 Å, 1 K at 2.60 Å and 3 Rb (1 at 2.82, 1 at 3.05 and 1 at 3.28 Å)", "F3": "1 Tl at 2.17 Å, 1 K at 2.57 Å and 2 Rb at 2.81 and 2.86 Å"}, "shortest_distances_of_other_pairs_Å": {"Rb–K": 3.77, "Rb–Tl": 3.78}, "lowest_mixture_of_other_formulas": [{"formula": "Rb3TlF6", "space_group": "P2_1/c", "share_of_atoms": 0.667, "formation_energy_eV_per_atom": -2.653, "structure_is_by_analogy": true}, {"formula": "K2TlF5", "space_group": "Pnma", "share_of_atoms": 0.267, "formation_energy_eV_per_atom": -2.596, "structure_is_from": "Alexandria"}, {"formula": "KF", "space_group": "Fm-3m", "share_of_atoms": 0.067, "formation_energy_eV_per_atom": -2.929, "structure_is_from": "the Materials Project"}], "energy_above_that_mixture_meV_per_atom": -6}, "structure": {"cell": {"a": 6.443, "b": 6.62, "c": 11.196, "beta": 125.05}, "sites": [["Rb", "4e", 0.2364, 0.0467, 0.7494], ["K", "2a", 0, 0, 0], ["Tl", "2d", 0.5, 0, 0.5], ["F", "4e", 0.1881, 0.1872, 0.4589], ["F", "4e", 0.2662, 0.7322, 0.4493], ["F", "4e", 0.3584, 0.0332, 0.2723]], "relaxed_in": "r²SCAN", "before_relaxation": {"source": "a calculated one from the Alexandria database", "space_group": "P2_1/c", "cell": {"a": 6.555, "b": 6.722, "c": 11.399, "beta": 125.06}, "sites": [["Rb", "4e", 0.2381, 0.0452, 0.7491], ["K", "2a", 0, 0, 0], ["Tl", "2d", 0.5, 0, 0.5], ["F", "4e", 0.1868, 0.185, 0.4586], ["F", "4e", 0.2689, 0.7312, 0.4487], ["F", "4e", 0.3603, 0.0355, 0.2732]]}}, "notes_on_the_results": {"notes": ["Learned potentials relaxed some other structures of this formula and put them higher, and DFT didn't calculate them, so one may still be lower. The nearest is in space group Fm-3m, and is estimated to lie about 25 meV per atom higher.", "The relaxed crystal is itself among the listed phases, one from Alexandria.", "No moments survive from a start with parallel spins.", "The band gap is indirect, from the zone-boundary point k = (0.5, 0, 0) to Γ. The least direct gap lies at Γ. Here k is in the reciprocal axes of the conventional cell."]}, "run_times": {"relaxation_and_ground_state": ["The learned potential PET-MAD, first guess at the structure, which DFT may not use (20 atoms): 9 s on 4 vCPUs (Intel Xeon).", "Our DFT code, r²SCAN single point, 2 runs (20 atoms): 17 s (18 k-points) and 22 s (24 k-points, spin-polarised) on 4 vCPUs (Intel Xeon).", "Our DFT code, r²SCAN single point (20 atoms, 96 k-points): 11 s on 16 vCPUs (Intel Xeon).", "Our DFT code, r²SCAN relaxation (20 atoms, 24 k-points, 4 steps): 13 s on 16 vCPUs (Intel Xeon).", "Our DFT code, r²SCAN single point with band energies (20 atoms, 24 k-points, bands at 85 k-points): 15 s on 16 vCPUs (Intel Xeon).", "Our DFT code, r²SCAN single point with band energies, 2 runs (20 atoms, 24 k-points): 24 s (bands at 9 k-points) and 31 s (bands at 19 k-points) on 4 vCPUs (Intel Xeon).", "Our DFT code, r²SCAN+SOC single point with band energies (20 atoms, 18 k-points, bands at 13 k-points): 11 s on 16 vCPUs (Intel Xeon).", "Together these used 20 vCPU-minutes."]}}